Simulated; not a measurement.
{"formula": "Na3TiCl6", "space_group": "P2_1/c", "property": "dielectric response", "method": {"name": "r²SCAN+U (U = 1.4 eV on Ti) finite displacements for the vibrations and the Born charges, by forces and Berry phases, and HSE06 perturbation theory for the electronic permittivity, at 0 K, in its magnetic order", "program": "dft", "known_error": "In our tests of this method on magnetic insulators in which HSE06 gave a value, most of them with a U, the electronic permittivity was typically 5% from the measured one (12 crystals, whose mean errors reached 10%), and the static one typically 7% (15, many measured at room temperature, whose mean errors reached 21%)."}, "notes": ["Perturbation theory here doesn't take r²SCAN with spin, so the electronic permittivity is HSE06's, on the same structure.", "The indices and the reflectance, at normal incidence, hold well below the gap and above the vibrations, and the polarisability is by Clausius and Mossotti's relation. A single permittivity is a mean over directions, and the single index and the reflectance follow from the mean electronic permittivity. The principal indices are listed lowest first, and the birefringence is their spread.", "Tensors have x along a and y in the plane of a and b, and a Born tensor is that of the atom at its site's listed position, with a row for each direction of the field. An element's sites are numbered in the structure's order.", "The listed frequencies are harmonic, at Γ and transverse, with each degenerate set given once. Stability away from Γ wasn't calculated.", "The remaining notes are on the crystal's structure and ground state.", "In our tests on five chlorides and bromides, the gap in r²SCAN with a U was up to 1.5 eV too narrow.", "r²SCAN+U can choose the wrong magnetic order, or give one to a crystal that really has none.", "A U can give moments to a compound with one d electron that really has none, as it does the metal SrVO₃, and VO₂, whose ions really pair."], "caution": "The crystal's structure or ground state is in some doubt; see the notes after the results.", "structure": {"cell": {"a": 6.637, "b": 7.084, "c": 11.769, "beta": 123.78}, "sites": [["Na", "2a", 0, 0, 0], ["Na", "4e", 0.2099, 0.0857, 0.7445], ["Ti", "2d", 0.5, 0, 0.5], ["Cl", "4e", 0.1343, 0.1775, 0.4356], ["Cl", "4e", 0.2665, 0.7074, 0.4295], ["Cl", "4e", 0.4057, 0.0509, 0.2696]], "relaxed_in": "r²SCAN+U (U = 1.4 eV on Ti)", "starting_structure": "a calculated one from the Materials Project"}, "values": {"static_permittivity": 9.17, "electronic_permittivity": 2.82, "ionic_permittivity": 6.36, "refractive_index": 1.68, "principal_refractive_indices": [1.67, 1.678, 1.687], "birefringence": 0.017, "reflectance_below_the_gap": 0.064, "electronic_polarisability_Å3_per_formula_unit": 20.7, "static_permittivity_tensor": [[6.9, 0, -0.52], [0, 6.96, 0], [-0.52, 0, 13.7]], "electronic_permittivity_tensor": [[2.79, 0, 0.01], [0, 2.82, 0], [0.01, 0, 2.84]], "born_charges_e": [{"site": "Na1", "mean": 1.22, "tensor": [[1.19, 0.09, -0.14], [-0.11, 1.26, 0.01], [0.14, 0.06, 1.22]]}, {"site": "Na2", "mean": 1.18, "tensor": [[1.16, 0, 0.07], [0.06, 1.19, 0.05], [-0.02, 0.12, 1.18]]}, {"site": "Ti", "mean": 3.22, "tensor": [[3.09, 0.22, 0.02], [0.12, 3.26, 0.03], [-0.04, 0.11, 3.32]]}, {"site": "Cl1", "mean": -1.11, "tensor": [[-1.41, 0.41, -0.15], [0.41, -1.1, 0.18], [-0.16, 0.13, -0.81]]}, {"site": "Cl2", "mean": -1.16, "tensor": [[-0.99, -0.46, -0.19], [-0.45, -1.61, -0.35], [-0.19, -0.34, -0.89]]}, {"site": "Cl3", "mean": -1.13, "tensor": [[-0.9, 0.01, 0.33], [0.04, -0.73, 0.14], [0.32, 0.11, -1.75]]}], "infrared_active_frequencies_cm-1": [42, 46, 78, 86, 88, 92, 94, 99, 105, 112, 118, 121, 126, 135, 138, 145, 153, 162, 172, 175, 178, 188, 189, 203, 204, 222, 223, 281, 293, 294, 308, 313, 318], "permittivity_that_each_adds": [0.09, 1.98, 0.04, 0.0, 0.53, 0.18, 0.01, 0.09, 0.61, 0.09, 0.36, 0.0, 0.23, 0.08, 0.2, 0.03, 0.1, 0.0, 0.12, 0.37, 0.0, 0.14, 0.05, 0.0, 0.05, 0.01, 0.02, 0.3, 0.34, 0.27, 0.0, 0.06, 0.0], "other_optical_frequencies_cm-1": [52, 56, 65, 76, 88, 90, 93, 95, 104, 121, 137, 137, 156, 158, 163, 172, 173, 184, 191, 217, 222, 240, 285, 286], "highest_polar_longitudinal_frequency_cm-1": 354}, "ground_state": {"method": "r²SCAN+U", "program": "dft", "energy_above_hull_meV_per_atom": 2, "magnetic_order": "ferromagnetic", "kind_of_order_is_decided_in_this_method": false}, "notes_on_the_results": {"notes": ["Of the 6.36 that the ions add to the mean permittivity, 1.98 comes from the vibration at 46 cm⁻¹ (kinetic energy 67% Cl, 21% Na and 12% Ti), 0.61 from that at 105 cm⁻¹ (51% Na and 48% Cl) and 0.53 from that at 88 cm⁻¹ (52% Na, 38% Cl and 10% Ti). The polar vibrations' mean frequency, weighted by what each adds and taken over inverse squares, is 72 cm⁻¹.", "The lowest optical vibration's kinetic energy is 68% Cl, 19% Na and 13% Ti, and the highest one's 62% Ti and 37% Cl.", "The structure's symmetry forbids piezoelectricity.", "For comparison, the crystal was relaxed again and calculated wholly in PBEsol, with a U of 4 eV on Ti. Its volume there is 0.3% smaller. Its gap on the k-mesh is then 2.69 eV. That gives a mean electronic permittivity of 3.00 and a static one of 10.2, with the lowest vibration at 38 cm⁻¹. That relaxation, and any run in PBEsol with phonons or Berry phases, count in this record's times, but not in its values.", "The remaining notes are on the crystal's structure and ground state.", "The magnetic order is undecided, since the lowest states are too close to rank with confidence.", "The gap depends on the order: in r²SCAN+U and on the same k-points, another state, with opposed spins and no net moment, has a gap that is 0.12 eV wider."]}, "run_times": {"this_property": ["r²SCAN+U finite-difference Γ-point phonons with their ground state (20 atoms, 36 k-points, spin-polarised): 42 min on 16 vCPUs (AMD EPYC).", "r²SCAN+U single point with Berry-phase polarisation, 31 runs (20 atoms, 60 k-points, spin-polarised): 15 to 64 s each on 16 vCPUs (AMD EPYC), summing to 25 min.", "HSE06 single point (20 atoms, 12 k-points, spin-polarised): 7.6 min on 16 vCPUs (AMD EPYC).", "HSE06 DFPT permittivity and Born charges with their ground state (20 atoms, 12 k-points, further k-points of its own for the field's response, spin-polarised): 4.9 min on 32 vCPUs (AMD EPYC).", "PBEsol+U single point, 4 runs (20 atoms, spin-polarised): from 11 s (12 k-points, light settings) to 26 s (24 k-points) on 4 vCPUs (AMD EPYC), summing to 70 s.", "PBEsol+U single point (20 atoms, 90 k-points, spin-polarised): 18 s on 16 vCPUs (AMD EPYC).", "PBEsol+U search for the lowest filling of the orbitals, 2 runs (20 atoms, 8 k-points, spin-polarised, light settings): 19 s to 2.2 min each on 4 vCPUs (AMD EPYC).", "PBEsol+U relaxation (20 atoms, 24 k-points, spin-polarised, 4 steps): 16 s on 16 vCPUs (AMD EPYC).", "PBEsol+U single point with band energies, 3 runs (20 atoms, 90 k-points, spin-polarised): from 15 s (bands at 19 k-points) to 26 s (bands at 74 k-points) on 16 vCPUs (AMD EPYC), summing to 57 s.", "PBEsol+U DFPT Γ-point phonons, permittivity and Born charges with their ground state (20 atoms, 36 k-points, 144-point k-mesh for the field's response in a reduced basis, spin-polarised): 26 min on 16 vCPUs (AMD EPYC).", "Together these used 30 vCPU-hours."]}}